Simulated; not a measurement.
{"formula": "Cs2HgPuCl6", "space_group": "Pmmn", "property": "magnetic ground state among collinear orders", "method": {"name": "r²SCAN+rVV10", "program": "dft", "known_error": "On compounds of Ce, Yb and the actinides in our tests, it told rightly whether a magnet has a net moment or is an antiferromagnet in 29 of 41, and gave moments to 30 of 43 that have no magnetic order."}, "notes": ["The moments are spins alone, and a site's is that within a sphere whose radius is about 0.4 of its atom's shortest bond.", "The values with spin–orbit coupling rest on a further run, with no atom moved and the spins started along c. All the others leave it out. A small change in an actinide's spin doesn't show that the coupling matters little.", "A partly filled 5f shell has several states in r²SCAN, and a calculation can end in one that is up to 0.1 eV per atom above the lowest, with another gap and another ranking of the magnetic orders.", "The moments on plutonium are the spins alone, without the orbital moment, which opposes the spin and is usually as large or larger. The real moments on plutonium, and their order, may be quite different, or they may vanish.", "r²SCAN puts the filled 5f levels of plutonium too high and the empty ones too low, so the real gap may be much wider than r²SCAN's, as it was by 1.5 to 2 eV in our tests of three dioxides."], "caution": "Some of these results are doubtful; see the notes after them.", "structure": {"origin_choice": 2, "cell": {"a": 7.413, "b": 11.139, "c": 9.282}, "sites": [["Cs", "4e", 0.25, 0.011, 0.1997], ["Hg", "2a", 0.25, 0.25, 0.6713], ["Pu", "2b", 0.25, 0.75, 0.8176], ["Cl", "4e", 0.25, 0.5157, 0.8231], ["Cl", "4f", 0.4935, 0.25, 0.3721], ["Cl", "4f", 0.5007, 0.25, 0.9842]], "relaxed_in": "r²SCAN+rVV10", "starting_structure": "a calculated one from the Alexandria database"}, "values": {"magnetic_order": "antiferromagnetic", "kind_of_order_is_decided_in_this_method": true, "net_moment_μB_per_formula_unit": 0.0, "site_moments_μB": {"Pu": [3.94, -3.94]}, "with_spin_orbit": {"sizes_of_spin_moments_μB": {"Pu": 3.73}}, "without_it_on_the_same_k_points": {"sizes_of_spin_moments_μB": {"Pu": 3.94}}, "list_of_orders": [{"order": "the ground state's order (spins opposed in none of the Pu–Pu pairs at 7.41 Å, none at 7.50 Å and all at 8.92 Å)", "energy_meV_per_magnetic_atom": -3.4}, {"order": "spins opposed in none of the Pu–Pu pairs at 7.41 Å, half at 7.50 Å and half at 8.92 Å", "energy_meV_per_magnetic_atom": -2.2}, {"order": "spins opposed in none of the Pu–Pu pairs at 7.41 Å, all at 7.50 Å and none at 8.92 Å", "energy_meV_per_magnetic_atom": -1.5}, {"order": "spins opposed in all of the Pu–Pu pairs at 7.41 Å, half at 7.50 Å and half at 8.92 Å", "energy_meV_per_magnetic_atom": -1.1}, {"order": "parallel spins", "energy_meV_per_magnetic_atom": 0}]}, "ground_state": {"method": "r²SCAN+rVV10", "program": "dft", "energy_above_hull_meV_per_atom": 113}, "notes_on_the_results": {"notes": ["By their coarse meshes of k-points, the list's energies can be several meV off.", "The crystal's strongest bonds, judged by their lengths, formed layers before its relaxation, and now form a three-dimensional network.", "Spins are parallel out to 7.50 Å, and opposed in all of the Pu–Pu pairs at 8.92 Å and in all at 9.28 Å. The spins form (001) layers 3.4 to 5.9 Å apart, two up and two down. With its spins parallel, the net moment is 4.00 μB per formula unit, which counts the spin outside the spheres too.", "This is the lowest state found from 11 collinear starts. The list's distances and energies, per Pu, are from rougher runs with fewer k-points, on the structure relaxed from parallel spins. With the full k-points, and relaxed only where that promised a gain, this state lies 3.5 meV per Pu below parallel spins. Relaxing this order promised next to no gain, so its structure is the one to which the parallel start relaxed. The list leaves out further states, from −0.6 up.", "The ground state's band edges weren't searched for again with spin–orbit coupling, so its gap with that may be too wide."]}}